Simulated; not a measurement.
{"material": "amorphous Sb₃₆Ge₂₂S₄₂", "nominal_atomic_percent": {"Ge": 22.0, "S": 42.0, "Sb": 36.0}, "how_its_cells_were_made": "A learned potential (a NEP) cooled 6 melts of about 100 atoms (starting temperature 1200 K) at 0.7 K/ps, under 0.3 GPa, and another, PET-MAD, annealed them. VASP, in r²SCAN+rVV10 without spin, then relaxed each glass's atoms and volume at 0 K. The melts were cooled under a load, which was chosen to bring six trial glasses near their measured densities. So fast a quench leaves more disorder than a real glass has, and the composition may really crystallise or unmix.", "cell": "Number 6 of 6. One cell's values scatter about the glass's.", "atoms_in_the_cell": {"Ge": 22, "S": 42, "Sb": 36}, "structure": {"method": "A learned potential's quench, last relaxed in r²SCAN+rVV10 by our DFT code.", "cubic_cell_side_angstrom": 14.181, "positions_angstrom": {"Ge": [[5.15, 12.09, 4.39], [8.46, 2.85, 12.08], [10.97, 11.64, 13.64], [10.63, 13.87, 2.39], [1.23, 1.36, 13.22], [6.46, 4.46, 2.34], [12.98, 6.4, 6.13], [8.06, 5.13, 5.39], [2.32, 12.93, 5.7], [5.93, 12.78, 0.13], [1.14, 6.01, 6.99], [0.01, 13.15, 4.81], [8.06, 14.07, 13.77], [6.16, 11.37, 2.14], [9.36, 6.24, 12.45], [0.03, 6.56, 2.95], [11.42, 6.36, 9.67], [2.54, 12.62, 0.34], [12.01, 11.95, 10.08], [8.3, 1.23, 1.94], [8.96, 1.72, 5.67], [4.35, 6.77, 8.04]], "S": [[13.48, 2.17, 12.48], [0.67, 8.51, 3.85], [8.14, 0.29, 4.16], [0.79, 13.63, 10.63], [12.79, 11.18, 12.19], [12.12, 5.41, 11.6], [2.71, 8.24, 0.93], [11.95, 1.37, 3.4], [7.87, 4.73, 7.57], [8.42, 11.4, 2.22], [10.17, 2.88, 13.44], [2.69, 11.36, 12.69], [6.03, 4.93, 4.51], [4.17, 14.07, 0.69], [11.61, 13.56, 0.3], [12.07, 8.45, 5.93], [4.89, 5.64, 1.22], [11.3, 9.91, 0.88], [4.1, 4.58, 7.77], [9.24, 6.64, 10.18], [8.38, 5.29, 1.63], [5.74, 7.93, 6.69], [2.51, 11.37, 2.23], [9.59, 3.65, 4.66], [13.48, 6.83, 0.87], [3.61, 13.78, 3.97], [6.15, 2.34, 1.98], [1.86, 5.28, 2.86], [7.29, 4.82, 12.4], [2.0, 2.81, 0.54], [6.91, 1.27, 12.13], [0.6, 13.66, 0.1], [9.66, 2.86, 10.17], [5.84, 9.13, 1.86], [13.5, 11.77, 3.07], [8.84, 7.11, 4.76], [5.28, 7.0, 10.07], [12.72, 5.42, 4.1], [11.19, 13.92, 10.91], [2.94, 1.28, 11.8], [3.63, 4.81, 12.04], [2.3, 7.71, 7.93]], "Sb": [[4.97, 1.39, 5.68], [6.53, 13.24, 6.41], [9.24, 0.66, 9.15], [6.68, 9.47, 8.43], [3.51, 10.53, 5.87], [8.33, 8.89, 13.04], [7.16, 2.33, 7.54], [2.78, 4.51, 5.46], [11.1, 11.51, 3.74], [1.16, 8.03, 11.61], [8.7, 11.67, 12.28], [12.58, 8.6, 12.09], [12.72, 8.67, 9.2], [9.08, 9.08, 1.63], [3.71, 7.06, 2.86], [13.3, 1.11, 10.22], [0.61, 9.86, 1.77], [5.13, 11.19, 12.31], [0.0, 12.34, 8.67], [0.27, 4.08, 8.65], [1.5, 6.34, 13.97], [5.55, 8.65, 13.59], [9.98, 3.4, 1.73], [11.76, 4.58, 7.73], [10.16, 10.08, 9.66], [4.78, 11.66, 8.15], [0.36, 5.23, 11.29], [0.81, 2.39, 5.95], [5.5, 4.58, 10.52], [12.0, 12.56, 6.31], [11.22, 1.09, 6.96], [4.12, 2.75, 13.43], [9.89, 7.8, 6.87], [9.01, 10.54, 7.0], [2.72, 0.77, 7.42], [0.24, 1.17, 3.34]]}}, "density": {"method": "The volume that VASP's r²SCAN+rVV10 gave after the learned potential's quench.", "known_error": "It was about 4% under the measured density in 32 chalcogenide glasses and films.", "g_per_cm3": 4.27}, "thermal_conductivity": {"method": "Calculated by the harmonic theory of Allen and Feldman, in r²SCAN+rVV10 without spin, by our plane-wave PAW DFT code. That relaxed the cell's atoms again at its volume, to 0.003 eV/Å, and found its force constants by perturbation theory, at 300 eV and Γ. They were interpolated to 4×4×4 wavevectors. The long-ranged forces of the Born charges are left out in this cell, where the filled and empty levels at that k-point, which may be a defect's, lie within 0.5 eV, and the levels there are smeared by 0.05 eV. A mode's diffusivity sums its couplings to the others by the heat flux, and we gave that sum's delta function a Gaussian's standard deviation of 0.48 meV, which is four spacings of the lower half of the modes. The modes have Bose–Einstein statistics, and the structure is frozen at every temperature. Anharmonicity, the long free paths of sound waves, any electrons' heat and a film's interfaces are left out.", "known_error": "It usually reads low, and it failed its check on changes. For about 35 chalcogenide glasses and films at room temperature, it gave a median of about 0.75 of the measured value, and 0.6 to 1.15 for eight in ten. Most bulk selenides read about 0.7, as did Ge₂Sb₂Te₅, the best-measured film, while one laboratory's films and two Te-rich glasses mostly read high. It followed the changes among bulk Ge–Ga–Se glasses, but among like tellurides it did worse than assuming none. Other temperatures are unchecked, and many such glasses soften or crystallise below 600 K.", "at_300_k_w_per_m_k": 0.16, "along_x_y_and_z_at_300_k_w_per_m_k": [0.17, 0.149, 0.162], "by_temperature_w_per_m_k": {"100 K": 0.141, "150 K": 0.152, "200 K": 0.156, "250 K": 0.159, "300 K": 0.16, "400 K": 0.162, "500 K": 0.162, "600 K": 0.163}}, "run_times": ["r²SCAN+rVV10 relaxation, perturbation theory and Allen–Feldman sums in our DFT code (100 atoms): 851 s on 16 vCPUs (AMD EPYC)."]}